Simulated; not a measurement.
{"formula": "Cu2Al2Te3Se", "space_group": "C2", "property": "refractive index and optical absorption", "method": {"name": "r²SCAN+rVV10 by independent particles, moved to HSE06's gap, without excitons, local fields, phonons or spin–orbit coupling", "program": "dft", "known_error": "In our tests on 54 crystals with direct gaps over 1.2 eV, it missed the refractive index measured below the gap by 3% on average, while Abbe numbers were about a quarter too high, and absorption near the edge was often only half the measured."}, "notes": ["If p, d or f levels of Te form a band edge, spin–orbit coupling mixes them, which can shrink the spread between polarisations.", "The onsets share the error of HSE06's gap. In our tests on 80 compounds of Cu or Ag, HSE06 missed the measured gap by 0.35 eV on average, and was usually too narrow.", "The remaining notes are on the crystal's structure and ground state.", "r²SCAN+rVV10 puts Cu's and Ag's filled d levels too high, so such a compound's gap is typically 0.6 to 1.1 eV too narrow, and can close.", "With spin–orbit coupling a gap in r²SCAN+rVV10 is usually too narrow, so it needn't be nearer the real one than the gap without."], "caution": "Some of these results are doubtful; see the notes after them.", "structure": {"cell": {"a": 13.075, "b": 5.901, "c": 5.909, "beta": 116.36}, "sites": [["Cu", "4c", 0.1196, 0, 0.8573], ["Al", "4c", 0.1203, 0.4739, 0.3826], ["Te", "2a", 0, 0.7419, 0], ["Te", "4c", 0.2497, 0.7356, 0.7592], ["Se", "2b", 0, 0.2355, 0.5]], "relaxed_in": "r²SCAN+rVV10", "starting_structure": "a calculated one from the Open Quantum Materials Database"}, "values": {"refractive_index_at_long_wavelengths": 2.77, "electronic_permittivity": 7.68, "refractive_index_at_589_nm": 3.1, "refractive_index_at_589_nm_by_polarisation": {"along b": 3.08, "nearly perpendicular to the ab plane": 3.1, "at 8° from a": 3.13}, "birefringence_at_long_wavelengths": 0.014, "birefringence_at_589_nm": 0.045, "abbe_number": null, "onset_of_direct_absorption_at_1_per_μm_eV": 2.19, "onset_above_band_gap_eV": 0.15, "onset_of_direct_absorption_at_10_per_μm_eV": 3.03, "direct_absorption_at_589_nm_per_μm": 0.34, "efficiency_of_an_ideal_solar_cell_0.5_μm_thick_by_direct_absorption_percent": 17.0}, "ground_state": {"method": "r²SCAN+rVV10", "program": "dft", "energy_above_hull_meV_per_atom": 13, "magnetic_order": "none"}, "notes_on_the_results": {"notes": ["Every transition is moved up by 0.63 eV, which makes the least direct gap 2.05 eV, as in HSE06. That is also its band gap.", "The transition across r²SCAN+rVV10's least direct gap, at Γ, is allowed: its Kane energy 2|p|²/m is 1.59 eV, as a mean over polarisations. Another strong transition lies only 0.12 eV higher, and isn't counted.", "Some polarisation reaches 1 per μm at 2.11 eV, and at 2.23 eV all of them do, a spread of 0.12 eV. The first polarisation lies at 49° from a and the last along b, 90° apart.", "Up to 9 eV, the mean ε₂, smoothed, has peaks of 12 at 4.5 eV and 13 at 6.3 eV.", "Light of 589 nm lies above the direct gap, so the index there is the real part of a complex one, which we haven't tested and which can change fast with the wavelength. The mean index rises by 0.2674 from 656 to 486 nm, for an Abbe number of 7.9, which doesn't count, since the crystal absorbs at or near those wavelengths.", "Sunlight (AM1.5G) offers 13.5 mA/cm² above the band gap of 2.05 eV, of which a film 500 nm thick on a mirror, with no reflection at its front, absorbs 10.6. With only the radiative loss of a perfect absorber with that gap, a film's efficiency would be 17.0%.", "Spin–orbit coupling, which is left out, narrows the least direct gap by 0.16 eV, and may move the onsets by as much. The absorption at 589 nm could then be much stronger."]}, "run_times": {"this_property": ["HSE06 single point with band energies (8 atoms, 75 k-points, bands at 3 k-points): 1.8 min on 16 vCPUs (AMD EPYC).", "r²SCAN+rVV10 single point with independent-particle optics, 2 runs (8 atoms, 75 k-points): 33 s (1 k-point for the optics, 13 empty bands) and 4.7 min (38 empty bands) on 4 vCPUs (AMD EPYC).", "Together these used 50 vCPU-minutes."]}}